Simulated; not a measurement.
{"formula": "VCu5Au6", "space_group": "Immm", "property": "orbital make-up of the electronic states", "method": {"name": "r²SCAN, with Löwdin's projections of the states", "program": "our DFT code", "known_error": "In our tests on 61 crystals, our DFT code and VASP agreed within 0.05 eV on a centre and 1 point on a share nine times in ten, but another choice of orbitals often changes a share by 10 to 60% of itself, and typically moves a centre by 0.1 eV, or by 0.3 for an early metal's d and 0.7 for a metal's p."}, "notes": ["Our DFT code projects the states on free atoms' orbitals, made orthogonal by Löwdin's method, and our own script averages over energy, so counts and shares are approximate.", "A shell's centre is the mean energy of the middle 80% of its filled states, over all its element's atoms, and its marks are the means around their 10% and 90% points. Its count includes its share of the bonds, so a formally empty shell has one too.", "Energies are from the Fermi level, and states are counted down to −12 eV, or −17 for V 3d. A shell may have gaps between its marks, so its centre is a mean and needn't be a level. Weight in a distant band can pull a mark far out, and the centre too.", "Densities of states are of both spins, and are converged to about 5%, except beside narrow peaks and in dips. Those at the Fermi level are averaged over about 0.1 eV, so beside a steep edge they take in its tail.", "These states are calculated without spin–orbit coupling, which would split Au 5d.", "The remaining notes are on the crystal's structure and ground state.", "r²SCAN can give a metal moments that are too large, or that the real one lacks, and can choose the wrong order."], "caution": "Some of these results are doubtful; see the notes after them.", "values": {"filled_shells": {"V 3d": {"electrons_per_atom": 3.9, "centre_eV": -1.54, "lower_mark_eV": -5.4, "upper_mark_eV": -0.2}, "Cu 3d": {"electrons_per_atom": 9.8, "centre_eV": -2.54, "lower_mark_eV": -4.5, "upper_mark_eV": -1.8}, "Au 5d": {"electrons_per_atom": 9.7, "centre_eV": -4.9, "lower_mark_eV": -6.4, "upper_mark_eV": -2.5}}, "states_at_the_fermi_level_per_eV_per_atom": 0.34, "mean_states_per_eV_per_atom_in_ranges_from_the_fermi_level": {"−1.5 to 0 eV": 0.46, "−0.3 to 0 eV": 0.42, "0 to 0.3 eV": 0.33, "0 to 1.5 eV": 0.36}, "shares_at_the_fermi_level_percent": {"V 3d": 29, "Au 5d": 12, "Cu 3d": 11, "the rest": 48}, "states_at_the_fermi_level_per_eV_per_atom_of_its_element": {"V 3d": 1.19, "Cu 3d": 0.094, "Au 5d": 0.083}}, "structure": {"cell": {"a": 4.132, "b": 6.996, "c": 12.351}, "sites": [["V", "2a", 0, 0, 0], ["Cu", "2d", 0.5, 0, 0.5], ["Cu", "4i", 0, 0, 0.3301], ["Cu", "4j", 0.5, 0, 0.1591], ["Au", "4h", 0, 0.2388, 0.5], ["Au", "8l", 0, 0.256, 0.1689]], "relaxed_in": "r²SCAN", "starting_structure": "a calculated one from the Alexandria database"}, "ground_state": {"method": "r²SCAN", "program": "our DFT code", "energy_above_hull_meV_per_atom": 38, "magnetic_order": "antiferromagnetic"}, "notes_on_the_results": {"notes": ["Within 1.5 eV of the Fermi level the density of states, per eV and atom and averaged over about 0.1 eV, is highest (0.68) at −0.65 eV. Within 1.5 eV of the Fermi level it is lowest (0.31) at +0.25 eV.", "The rest of the states lies in shells that aren't named, such as most elements' outer s, or in no orbital, as between the atoms. At the Fermi level it is so large that the named shells are a poor description. Most metals' empty p shells aren't projected on, so their neighbours' counts and shares take in part of that weight.", "The remaining notes are on the crystal's structure and ground state.", "In its magnetic order, a distortion strains the crystal by up to 0.2%, which is averaged out in the structure that is given."]}, "run_times": {"this_property": ["Our DFT code, r²SCAN single point with density of states (24 atoms, 180 k-points, 1,089-point k-mesh for the density of states, spin-polarised): 6.8 min on 16 vCPUs (Intel Xeon)."]}}